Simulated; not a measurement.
{"series": "The residual resistivity of Pd2Si (Fe2P type) with defects, about 12 for each 100 of all the crystal's sites", "what_changes": "the defect", "about": "These values are gathered from the members' own records, and the series may have further members that aren't given here. A pair of members is compared in the methods that have both. The methods disagree on it if two put it in opposite orders, each by more than any stated margin, and it's otherwise too close to tell if one is within that margin. Signs are counted likewise. A percentage is null where the mean size is within the margin. Agreement between methods doesn't show that they're right.", "quantities": [{"quantity": "the residual resistivity, in µΩ·cm", "methods_and_checks": [{"for": ["O between the sites"], "about": "The Kubo–Greenwood formula on plane-wave DFT in VASP, with our own extrapolation from an added scattering rate η to none, in three random supercells of about 200 sites, with their atoms at rest after relaxations by a learned potential and then PBEsol. That potential alone chose the place between the sites. The cells' scatter leaves a value unsure by several per cent or more, in all the methods alike, so close members' order is unsure. We didn't calculate whether a crystal would hold so much disorder. We compared about 680 of our results with about 3 defects for each 100 sites, in PBEsol, with the dilute limit by another method and program, which they needn't match exactly. In hosts with ample carriers, about 530 defects with no spin gave a median of 0.99 times that limit, with four fifths between 0.78 and 1.22 times, and all between 0.3 and 2.5. Another 70 weak scatterers, whose limit is under 5 µΩ·cm, gave 0.8 to 2.3 times, and 34 that were run with spin 0.2 to 1.9. In semimetals and other hosts with few carriers, 46 gave 0.1 to 3.3 times. That leaves out the cases that we call unresolved and ten whose guests lay in another place, and no larger amount was compared. The functionals share these errors, so their spread is no bound on them. This method narrowly passed its lab check on crystals. r²SCAN (or PBEsol, for three with moments) was off by a factor of 1.32 on average, where our limit for passing is 1.35, against the measured residual resistivities of 21 crystals with 2 to 26% of vacancies or solutes. It gave 0.6 to 1.3 times the measured value, but 3.5 times for one nitride whose perfect crystal is unstable. It put in the right order all ten pairs that differ only in amount, and whose measured values differ by over 20%. None had interstitials or exchanged atoms, and none was of NiAl, TiN, Ru, Mo, Rh or Ir."}, {"for": ["Pd on sites of Si", "Si on sites of Pd", "vacancies on sites of Pd", "vacancies on sites of Si"], "about": "The Kubo–Greenwood formula on plane-wave DFT in VASP, with our own extrapolation from an added scattering rate η to none, in three random supercells of about 200 sites, with their atoms at rest after relaxations by a learned potential and then PBEsol. The cells' scatter leaves a value unsure by several per cent or more, in all the methods alike, so close members' order is unsure. We didn't calculate whether a crystal would hold so much disorder. We compared about 680 of our results with about 3 defects for each 100 sites, in PBEsol, with the dilute limit by another method and program, which they needn't match exactly. In hosts with ample carriers, about 530 defects with no spin gave a median of 0.99 times that limit, with four fifths between 0.78 and 1.22 times, and all between 0.3 and 2.5. Another 70 weak scatterers, whose limit is under 5 µΩ·cm, gave 0.8 to 2.3 times, and 34 that were run with spin 0.2 to 1.9. In semimetals and other hosts with few carriers, 46 gave 0.1 to 3.3 times. That leaves out the cases that we call unresolved and ten whose guests lay in another place, and no larger amount was compared. The functionals share these errors, so their spread is no bound on them. This method narrowly passed its lab check on crystals. r²SCAN (or PBEsol, for three with moments) was off by a factor of 1.32 on average, where our limit for passing is 1.35, against the measured residual resistivities of 21 crystals with 2 to 26% of vacancies or solutes. It gave 0.6 to 1.3 times the measured value, but 3.5 times for one nitride whose perfect crystal is unstable. It put in the right order all ten pairs that differ only in amount, and whose measured values differ by over 20%. None had interstitials or exchanged atoms, and none was of NiAl, TiN, Ru, Mo, Rh or Ir."}], "members": [{"member": "O between the sites", "note": "It rests on only 2 of the three cells. In our other runs, in r²SCAN, this crystal distorted easily beside a defect, so part of the value may come from the host's own distortion. In the relaxation up to 16% of a cell's atoms on sites moved by over 0.6 Å, so the lattice has partly rebuilt itself, and the name says only how it began. A cell changed its shape by 8%, which a film's surroundings might not allow.", "r²SCAN": 197.0, "PBEsol": 194.0, "LDA": 194.0}, {"member": "Pd on sites of Si", "note": "In our other runs, in r²SCAN, this crystal distorted easily beside a defect, so part of the value may come from the host's own distortion. In the relaxation up to 40% of a cell's atoms on sites moved by over 0.6 Å, so the lattice has partly rebuilt itself, and the name says only how it began. A cell changed its shape by 16%, which a film's surroundings might not allow.", "r²SCAN": 78.9, "PBEsol": 80.7, "LDA": 80.5}, {"member": "Si on sites of Pd", "note": "In our other runs, in r²SCAN, this crystal distorted easily beside a defect, so part of the value may come from the host's own distortion. In the relaxation up to 28% of a cell's atoms on sites moved by over 0.6 Å, so the lattice has partly rebuilt itself, and the name says only how it began. A cell changed its shape by 4%, which a film's surroundings might not allow.", "r²SCAN": 163.0, "PBEsol": 157.0, "LDA": 156.0}, {"member": "vacancies on sites of Pd", "note": "In our other runs, in r²SCAN, this crystal distorted easily beside a defect, so part of the value may come from the host's own distortion. A cell changed its shape by 7%, which a film's surroundings might not allow.", "r²SCAN": 57.2, "PBEsol": 58.1, "LDA": 58.1}, {"member": "vacancies on sites of Si", "note": "In our other runs, in r²SCAN, this crystal distorted easily beside a defect, so part of the value may come from the host's own distortion. In the relaxation up to 60% of a cell's atoms on sites moved by over 0.6 Å, so the lattice has partly rebuilt itself, and the name says only how it began. A cell changed its shape by 11%, which a film's surroundings might not allow.", "r²SCAN": 91.2, "PBEsol": 92.5, "LDA": 92.1}], "agreement": {"margin": 2.0, "all methods": {"on_each_member's_sign": {"agree": 5, "disagree": 0}, "on_each_pair's_order": {"agree": 10, "disagree": 0}}, "PBEsol against r²SCAN": {"on_each_member's_sign": {"agree": 5, "disagree": 0}, "on_each_pair's_order": {"agree": 10, "disagree": 0}, "mean_difference": -1.0, "mean_absolute_difference_as_percent_of_the_mean_size": 2.2, "mean_absolute_difference_in_changes_between_members_as_percent_of_their_mean_size": 5.5}, "LDA against r²SCAN": {"on_each_member's_sign": {"agree": 5, "disagree": 0}, "on_each_pair's_order": {"agree": 10, "disagree": 0}, "mean_difference": -1.32, "mean_absolute_difference_as_percent_of_the_mean_size": 2.3, "mean_absolute_difference_in_changes_between_members_as_percent_of_their_mean_size": 5.8}}}]}